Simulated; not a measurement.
{"material": "amorphous SiO₂/largely crystalline HfO₂ with an oxide layer of 50% Mg and 50% Y", "family": "dipole layers between amorphous silica and largely crystalline hafnia", "design": {"dopant": "Mg", "codopant": "Y", "share": 50}, "added_cations_1e14_per_cm2": {"Mg": 3.63, "Y": 3.63}, "method": "Learned potentials made this structure. NEP89 quenched the two films, and PET-MAD relaxed them, and then, with every mass set to 25 u, melted the middle of the stack at 5000 K, held it at 3200 K for 4.5 ps, cooled it to 1400 K in 9 ps and then to 100 K, and relaxed it. r²SCAN at 500 eV (PAW, Γ point, dipole correction) then relaxed it for up to 12 steps, towards 0.12 eV/Å. Atoms tagged 0 stayed where the potentials put them, and those tagged 2 moved as one body. The undoped stacks' and crystalline oxides' values were calculated beforehand in the DFT code, with the same PAW files. A threshold shift is the vacuum step of a blank, which is the same stack with a layer of HfO₂, less this stack's.", "check_against_measurements": "This method missed its check: for six elements, differences between mean shifts were 0.32 V off, where 0.25 was allowed and predicting no change gives 0.44. That supports a large change's direction, and not its size. The other quantities are unchecked. Measured with Y alone, in other stacks: −0.14 V for 0.1 nm of its oxide, and −0.22 V for 0.7 nm (Zheng et al., IEEE Transactions on Electron Devices, 2022).", "limits": "There is no silicon channel, gate metal or fixed charge, and the layer was put at the interface by hand. The potentials have no explicit long-range electrostatics. PET-MAD's energies favour large dipoles more than r²SCAN's do, so it probably exaggerates differences between layers. The slab's free faces can set its gap. The melt's height is fixed by an assumed volume for each oxide, which the added thickness mostly repeats.", "note": "This is one small glass. Its step scatters from glass to glass by 0.6 to 1.2 V, depending on the layer, so only the mean of many is a prediction. A state's shares are as the DFT code divides it among the atoms, and another division would give other shares.", "zero_of_the_shifts": "The blank only adds HfO₂ to HfO₂, which should shift nothing, yet its vacuum step lies 0.26 ± 0.05 V from that of the stack with no layer, for an unknown cause. So the zero of these shifts is unsure by about that much, and those from the blank were mostly more negative than the measured ones.", "threshold_shift_of_all_cells_V": {"mean": -0.422, "standard_error": 0.072, "cells": 128, "mean_from_the_stack_with_no_layer": -0.158}, "r2SCAN": {"vacuum_step_hafnia_less_silica_eV": 0.442, "slab_gap_eV": 3.714, "highest_filled_state_shares": {"O": 0.94, "Si": 0.0, "Hf": 0.06, "Mg": 0.0, "Y": 0.0}, "lowest_empty_state_shares": {"O": 0.64, "Si": 0.19, "Hf": 0.11, "Mg": 0.04, "Y": 0.02}, "threshold_shift_V": -0.896, "largest_force_left_eV_per_angstrom": 0.093, "dopants": {"Mg": {"effective_coordination_number": 3.82, "oxygen_bond_angstrom": 1.988, "share_of_its_oxygens_on_Si": 0.71, "share_of_its_oxygens_on_Hf": 0.43}, "Y": {"effective_coordination_number": 5.48, "oxygen_bond_angstrom": 2.273, "share_of_its_oxygens_on_Si": 0.22, "share_of_its_oxygens_on_Hf": 0.83}}, "Si_O_Si_bridges": 41, "oxygens_on_one_Si": 14, "O_O_bonds": 0}, "structure_from_the_learned_potentials": {"cell_angstrom": [10.5, 10.5, 29.0], "elements": "O O Si Si Si O O O Si O O Si O O Si O Si O Si Si O O O O O Si O Si O O O O Si O Si Si O O Si O O O O Si O O O O O O Si O O Si O O O O O O Si O Si O Si Si O O O Si Si O O O O O O O Hf O O Hf O Hf O Hf Hf O Hf O Hf Hf O O Hf O O O Hf O O O O O O Hf O O Hf O O Hf O O Hf O Hf O Hf O Hf Hf Hf O Hf O Hf O O O Hf O O O O O O O O O Hf O O Hf Mg Mg O O O O O Mg O Y O Y Mg Y O O Y O", "tags": "111000111001100110111010000111100000001000100111101011110011111010111000221111211121221112211211222122211221112111112111122122111212121122111112111111111111111111", "positions_angstrom": [[6.483, 3.195, 15.565], [7.447, 8.949, 19.394], [0.843, 6.954, 11.024], [5.177, 0.056, 6.958], [10.236, 8.836, 7.344], [8.065, 0.122, 8.657], [2.034, 6.401, 14.308], [3.48, 10.416, 10.372], [0.906, 3.535, 16.492], [1.141, 4.42, 7.738], [4.697, 5.555, 5.778], [2.468, 5.692, 12.974], [6.811, 10.059, 13.531], [2.021, 5.082, 5.373], [1.091, 3.98, 6.171], [1.178, 5.575, 11.916], [6.603, 8.501, 13.214], [6.965, 6.523, 6.921], [7.775, 0.548, 10.222], [4.929, 4.754, 9.605], [9.8, 7.377, 10.961], [5.476, 10.496, 8.521], [8.116, 7.328, 9.16], [4.266, 1.364, 6.559], [8.49, 2.088, 6.928], [3.159, 6.142, 5.903], [2.283, 10.496, 5.588], [4.924, 0.612, 9.876], [1.505, 8.241, 11.723], [2.978, 9.518, 13.639], [5.207, 6.249, 10.233], [9.384, 10.019, 6.548], [2.674, 8.983, 6.101], [4.204, 9.258, 6.679], [2.622, 1.268, 6.571], [8.585, 3.684, 6.585], [8.774, 4.814, 7.765], [2.877, 6.382, 7.491], [2.642, 1.344, 9.654], [6.706, 0.15, 6.352], [2.934, 7.616, 5.22], [1.292, 8.655, 6.933], [3.004, 4.182, 13.124], [8.154, 0.487, 7.079], [1.854, 2.555, 5.993], [7.669, 5.62, 14.717], [3.266, 4.683, 9.466], [8.803, 2.095, 14.778], [5.923, 3.804, 10.509], [9.471, 7.399, 7.151], [7.214, 3.329, 11.417], [7.084, 4.106, 5.994], [8.022, 4.687, 12.018], [10.336, 1.752, 14.288], [6.219, 0.498, 10.796], [5.814, 5.687, 12.804], [10.009, 3.853, 5.738], [5.543, 4.683, 8.141], [8.453, 9.665, 10.837], [1.268, 6.468, 9.524], [7.439, 5.792, 13.121], [5.84, 7.92, 14.518], [9.106, 8.427, 9.934], [2.164, 1.002, 8.131], [5.067, 6.667, 11.77], [2.068, 5.464, 8.554], [0.774, 8.344, 15.514], [1.621, 2.061, 10.561], [4.164, 2.022, 9.569], [8.352, 6.4, 7.784], [6.032, 5.204, 6.668], [10.206, 9.215, 8.925], [9.412, 3.186, 22.136], [1.907, 10.047, 21.517], [7.737, 8.647, 16.654], [7.558, 6.416, 17.845], [9.63, 1.474, 20.058], [2.037, 9.72, 18.444], [3.349, 8.447, 21.966], [8.283, 3.361, 17.582], [2.093, 1.361, 19.838], [6.541, 6.025, 19.532], [9.991, 8.53, 23.78], [5.837, 3.41, 20.913], [1.937, 1.452, 23.442], [3.118, 1.41, 21.779], [6.822, 1.502, 14.337], [5.654, 4.124, 18.837], [1.06, 6.474, 16.079], [4.166, 3.229, 21.932], [8.724, 1.268, 21.931], [0.486, 10.292, 19.786], [4.681, 1.574, 20.195], [6.848, 4.603, 22.676], [5.918, 10.353, 20.889], [2.493, 6.702, 17.498], [9.803, 6.88, 21.895], [7.25, 7.594, 23.707], [5.974, 6.467, 22.755], [4.226, 2.698, 17.449], [9.918, 10.022, 21.641], [1.542, 3.402, 21.642], [2.018, 8.498, 23.596], [4.774, 9.882, 19.001], [3.509, 6.675, 12.164], [0.664, 6.773, 23.356], [1.761, 6.662, 21.657], [6.842, 1.819, 21.514], [6.266, 6.89, 16.259], [5.138, 5.443, 21.003], [1.93, 4.878, 23.665], [6.545, 9.845, 17.75], [2.819, 4.947, 19.673], [9.928, 10.07, 17.917], [9.044, 8.186, 18.181], [5.448, 8.272, 11.965], [8.757, 5.09, 21.897], [2.38, 4.262, 16.391], [3.495, 1.016, 18.505], [8.105, 2.144, 10.581], [3.574, 8.3, 18.264], [3.061, 5.023, 21.956], [0.549, 3.235, 23.336], [7.676, 4.266, 20.182], [8.42, 8.39, 22.302], [9.933, 1.27, 23.624], [3.816, 4.877, 17.981], [10.304, 6.728, 17.639], [3.071, 7.894, 20.071], [7.417, 10.184, 22.3], [6.422, 2.572, 17.527], [9.954, 5.061, 23.677], [5.088, 8.588, 16.811], [5.434, 8.238, 21.518], [7.507, 6.757, 21.192], [3.169, 0.284, 16.578], [3.979, 6.614, 23.017], [4.345, 10.371, 22.204], [0.795, 2.106, 15.692], [10.393, 8.352, 19.737], [9.466, 3.326, 19.226], [10.052, 4.968, 20.146], [0.57, 3.238, 18.03], [0.725, 10.12, 23.23], [1.496, 3.334, 11.942], [8.462, 4.007, 15.637], [6.823, 1.083, 18.817], [4.774, 1.555, 14.299], [6.351, 0.727, 16.298], [4.951, 6.644, 18.426], [10.426, 4.644, 15.798], [1.107, 9.005, 13.613], [6.701, 2.608, 12.732], [4.446, 10.003, 15.0], [4.932, 5.384, 16.148], [0.96, 10.316, 16.383], [3.315, 8.988, 11.846], [4.249, 3.522, 14.98], [7.755, 7.399, 12.797], [0.252, 2.708, 13.134], [1.057, 6.443, 19.597], [0.151, 0.164, 14.241]]}, "structure_after_r2SCAN": {"cell_angstrom": [10.5, 10.5, 29.0], "elements": "O O Si Si Si O O O Si O O Si O O Si O Si O Si Si O O O O O Si O Si O O O O Si O Si Si O O Si O O O O Si O O O O O O Si O O Si O O O O O O Si O Si O Si Si O O O Si Si O O O O O O O Hf O O Hf O Hf O Hf Hf O Hf O Hf Hf O O Hf O O O Hf O O O O O O Hf O O Hf O O Hf O O Hf O Hf O Hf O Hf Hf Hf O Hf O Hf O O O Hf O O O O O O O O O Hf O O Hf Mg Mg O O O O O Mg O Y O Y Mg Y O O Y O", "tags": "111000111001100110111010000111100000001000100111101011110011111010111000221111211121221112211211222122211221112111112111122122111212121122111112111111111111111111", "positions_angstrom": [[6.106, 2.851, 15.562], [7.028, 8.637, 19.532], [0.73, 6.771, 11.058], [5.177, 0.056, 6.958], [10.236, 8.836, 7.344], [8.065, 0.122, 8.657], [1.734, 5.973, 14.374], [3.423, 10.241, 10.332], [0.509, 3.112, 16.527], [1.141, 4.42, 7.738], [4.697, 5.555, 5.778], [2.143, 5.312, 13.006], [6.528, 9.756, 13.589], [2.021, 5.082, 5.373], [1.091, 3.98, 6.171], [0.873, 5.346, 11.916], [6.298, 8.196, 13.359], [6.965, 6.523, 6.921], [7.723, 0.455, 10.236], [4.887, 4.665, 9.596], [9.717, 7.292, 10.937], [5.476, 10.496, 8.521], [8.088, 7.336, 9.131], [4.266, 1.364, 6.559], [8.49, 2.088, 6.928], [3.159, 6.142, 5.903], [2.283, 10.496, 5.588], [4.877, 0.477, 9.911], [1.427, 8.007, 11.79], [2.698, 9.322, 13.688], [5.093, 6.118, 10.324], [9.384, 10.019, 6.548], [2.674, 8.983, 6.101], [4.204, 9.258, 6.679], [2.622, 1.268, 6.571], [8.585, 3.684, 6.585], [8.774, 4.814, 7.765], [2.877, 6.382, 7.491], [2.593, 1.202, 9.69], [6.706, 0.15, 6.352], [2.934, 7.616, 5.22], [1.292, 8.655, 6.933], [2.579, 3.767, 13.164], [8.154, 0.487, 7.079], [1.854, 2.555, 5.993], [7.344, 5.321, 14.856], [3.238, 4.591, 9.387], [8.428, 1.707, 14.842], [5.847, 3.677, 10.486], [9.471, 7.399, 7.151], [7.035, 3.142, 11.495], [7.084, 4.106, 5.994], [7.825, 4.452, 12.185], [9.944, 1.319, 14.327], [6.172, 0.284, 10.815], [5.56, 5.391, 12.891], [10.009, 3.853, 5.738], [5.543, 4.683, 8.141], [8.461, 9.612, 10.836], [1.251, 6.405, 9.556], [7.163, 5.527, 13.26], [5.542, 7.602, 14.649], [9.1, 8.397, 9.924], [2.164, 1.002, 8.131], [4.796, 6.382, 11.879], [2.068, 5.464, 8.554], [0.528, 7.944, 15.556], [1.498, 1.786, 10.603], [4.102, 1.897, 9.688], [8.352, 6.4, 7.784], [6.032, 5.204, 6.668], [10.206, 9.215, 8.925], [9.059, 2.627, 22.234], [1.553, 9.487, 21.615], [7.368, 8.259, 16.784], [7.168, 6.033, 17.995], [9.263, 0.949, 20.144], [1.676, 9.24, 18.5], [2.996, 7.888, 22.063], [7.874, 2.983, 17.626], [1.708, 0.835, 19.936], [6.132, 5.483, 19.65], [9.637, 7.971, 23.878], [5.461, 2.81, 20.96], [1.584, 0.892, 23.54], [2.764, 0.851, 21.877], [6.45, 1.199, 14.329], [5.267, 3.659, 18.897], [0.716, 6.068, 16.147], [3.813, 2.669, 22.029], [8.37, 0.708, 22.029], [0.121, 9.786, 19.889], [4.304, 1.064, 20.276], [6.494, 4.043, 22.774], [5.577, 9.778, 20.999], [2.112, 6.231, 17.594], [9.45, 6.321, 21.992], [6.896, 7.034, 23.805], [5.621, 5.907, 22.853], [3.833, 2.274, 17.498], [9.564, 9.462, 21.738], [1.188, 2.843, 21.74], [1.664, 7.939, 23.693], [4.402, 9.438, 19.062], [3.248, 6.193, 12.196], [0.31, 6.214, 23.453], [1.407, 6.103, 21.755], [6.483, 1.236, 21.572], [5.893, 6.505, 16.389], [4.772, 4.882, 21.102], [1.576, 4.318, 23.763], [6.171, 9.484, 17.827], [2.442, 4.442, 19.738], [9.563, 9.588, 18.033], [8.639, 7.719, 18.314], [5.111, 7.99, 12.134], [8.403, 4.531, 21.994], [1.984, 3.835, 16.457], [3.112, 0.57, 18.595], [7.989, 2.035, 10.639], [3.202, 7.826, 18.37], [2.707, 4.464, 22.054], [0.196, 2.676, 23.434], [7.293, 3.703, 20.273], [8.066, 7.83, 22.4], [9.579, 0.71, 23.722], [3.428, 4.423, 18.058], [9.926, 6.328, 17.667], [2.692, 7.397, 20.161], [7.063, 9.624, 22.398], [6.016, 2.186, 17.516], [9.6, 4.501, 23.774], [4.71, 8.174, 16.912], [5.08, 7.679, 21.616], [7.157, 6.222, 21.262], [2.754, -0.076, 16.648], [3.625, 6.054, 23.115], [3.991, 9.811, 22.301], [0.429, 1.706, 15.682], [9.991, 7.835, 19.841], [9.037, 2.802, 19.28], [9.67, 4.422, 20.196], [0.131, 2.745, 18.043], [0.371, 9.56, 23.328], [1.135, 2.922, 12.043], [8.087, 3.635, 15.71], [6.44, 0.757, 18.806], [4.419, 1.227, 14.293], [5.948, 0.333, 16.302], [4.575, 6.184, 18.532], [10.052, 4.241, 15.834], [0.876, 8.693, 13.68], [6.42, 2.338, 12.715], [4.106, 9.69, 15.144], [4.564, 4.987, 16.219], [0.568, 9.896, 16.478], [3.145, 8.924, 11.899], [3.838, 3.16, 15.037], [7.473, 7.128, 12.921], [-0.183, 2.2, 13.092], [0.664, 5.927, 19.697], [-0.249, -0.27, 14.314]]}, "run_times": ["melt and quench of 2 cells with the learned potential PET-MAD, 64 runs (162 atoms): 3,751 to 5,517 s each on 4 vCPUs (AMD EPYC).", "r²SCAN relaxation, 128 runs (162 atoms): 134 to 1,151 s each on 16 vCPUs (AMD EPYC, Intel Xeon).", "HSE06 single point, 4 runs (162 atoms): 426 to 586 s each on 16 vCPUs (AMD EPYC)."]}